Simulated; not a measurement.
{"formula": "K3Pd3As2", "space_group": "R-3m", "property": "electric field gradients and quadrupole couplings", "method": {"name": "r²SCAN+rVV10", "program": "dft", "known_error": "In our tests on 74 crystals, 83 quadrupole couplings of various elements lay typically 10% from the measured ones, and within 25% four times in five, though small ones can be far off."}, "notes": ["The gradients are for atoms at rest. Vzz is the tensor's principal value of largest size. A coupling is the size of eQVzz/h, for the isotope's tabulated quadrupole moment Q (Stone, IAEA, INDC(NDS)-0833, 2021). A site's number counts its element's sites in the structure's order."], "values": {"sites": {"K1": {"Vzz_1e21_V_per_m2": -1.34, "asymmetry": 0.0, "isotope": "39K", "quadrupole_coupling_size_MHz": 1.95, "highest_NQR_line_MHz": 0.974}, "K2": {"Vzz_1e21_V_per_m2": 0.95, "asymmetry": 0.0, "isotope": "39K", "quadrupole_coupling_size_MHz": 1.39, "highest_NQR_line_MHz": 0.695}, "Pd": {"Vzz_1e21_V_per_m2": null}, "As": {"Vzz_1e21_V_per_m2": -5.78, "asymmetry": 0.0, "Vzz_axis": "along c", "isotope": "75As", "quadrupole_coupling_size_MHz": 43.5, "highest_NQR_line_MHz": 21.7}}}, "structure": {"cell": {"a": 5.702, "c": 20.55}, "sites": [["K", "3a", 0, 0, 0], ["K", "6c", 0, 0, 0.4153], ["Pd", "9d", 0.5, 0, 0.5], ["As", "6c", 0, 0, 0.2546]], "relaxed_in": "r²SCAN+rVV10", "starting_structure": "a calculated one from the Alexandria database"}, "ground_state": {"method": "r²SCAN+rVV10", "program": "dft", "energy_above_hull_meV_per_atom": 0, "magnetic_order": "none"}, "notes_on_the_results": {"notes": ["In 10²¹ V/m², Vzz comes out as −9.69 (asymmetry 0.35) at Pd. That isn't given as a value, since it's what is left of large parts that cancel, on which our codes have disagreed.", "By Löwdin's projections, As's p orbital along the axis of Vzz holds 1.41 electrons, and the two across it 1.33 each on average. These counts move charge from anions to cations, so they compare only between sites with like neighbours, and to about 0.03 electron. In our tests an imbalance of under 0.2 electron followed the gradient poorly.", "At K1 and K2, a coarser mesh of k-points may change the gradient by up to a quarter, or by 0.04 × 10²¹ V/m² where it is small."]}, "run_times": {"this_property": ["r²SCAN+rVV10 single point with electric field gradients, 2 runs (8 atoms): 6 s (11×11×11 k-mesh) and 10 s (2,646 k-points) on 16 vCPUs (AMD EPYC).", "r²SCAN+rVV10 single point (8 atoms, 675 k-points): 11 s on 16 vCPUs (Intel Xeon).", "Together these used 7.2 vCPU-minutes."]}}